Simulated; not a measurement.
{"formula": "Cr4WF12", "space_group": "I4/mmm", "property": "electric field gradients and quadrupole couplings", "method": {"name": "r²SCAN+U (U = 1 eV on Cr and 3 eV on W)", "program": "dft", "known_error": "In our tests on 74 crystals, none a known magnet or with a U, 83 quadrupole couplings lay typically 10% from the measured ones, but small ones can be far off, and in four salts with nearly degenerate d orbitals Fe's Mössbauer splittings were mostly 1.6 to 3 times too large."}, "notes": ["The gradients are for atoms at rest. Vzz is the tensor's principal value of largest size. A coupling is the size of eQVzz/h, for the isotope's tabulated quadrupole moment Q (Stone, IAEA, INDC(NDS)-0833, 2021). A site's number counts its element's sites in the structure's order.", "Spin–orbit coupling is left out, which can move the gradients at and beside W. In our tests it moved some heavy elements' by next to nothing, and Bi's in Bi₂Se₃ by over half.", "We haven't compared a gradient at W with measurement, so the known error doesn't cover it.", "The gradients are those of the magnetic state, whose order, uneven filling of the orbitals or slight distortion can give a site a gradient or an asymmetry that the structure's symmetry forbids. Where it makes a site's atoms differ, the largest is given. An NQR line leaves out the hyperfine field of that order, which would split it.", "The remaining notes are on the crystal's structure and ground state.", "The gap in r²SCAN+U may be too narrow, but a U on Mo or W can also open a gap in a crystal that is really a metal.", "The magnetic orders were compared without spin–orbit coupling, which is strong on W, and can change which is lowest.", "r²SCAN+U can choose the wrong magnetic order, or give one to a crystal that really has none."], "caution": "Some of these results are doubtful; see the notes after them.", "structure": {"cell": {"a": 8.301, "c": 7.392}, "sites": [["Cr", "8f", 0.25, 0.25, 0.25], ["W", "2a", 0, 0, 0], ["F", "8h", 0.3009, 0.3009, 0], ["F", "16n", 0, 0.2048, 0.165]], "relaxed_in": "r²SCAN+U (U = 1 eV on Cr and 3 eV on W)", "starting_structure": "a calculated one from the Alexandria database"}, "values": {"sites": {"Cr": {"Vzz_1e21_V_per_m2": 5.07, "asymmetry": 0.49, "Vzz_axis": "towards a neighbouring F", "isotope": "53Cr", "quadrupole_coupling_size_MHz": 18.4, "highest_NQR_line_MHz": 9.57}, "W": {"Vzz_1e21_V_per_m2": -3.48, "asymmetry": 0.0}, "F1": {"Vzz_1e21_V_per_m2": 9.76, "asymmetry": 0.15}, "F2": {"Vzz_1e21_V_per_m2": -9.46, "asymmetry": 0.82}}}, "ground_state": {"method": "r²SCAN+U", "program": "dft", "energy_above_hull_meV_per_atom": 239, "magnetic_order": "ferromagnetic"}, "notes_on_the_results": {"notes": ["By Löwdin's projections, Cr's d orbitals hold 4.37 electrons, and dxy + dx²−y² − (dxz + dyz)/2 − dz² is +0.67, with z along the axis of Vzz. These counts move charge from anions to cations, so they compare only between sites with like neighbours, and to about 0.03 electron. A positive imbalance makes Vzz more positive, but uneven p orbitals, which aren't counted, often outweigh it.", "Where the asymmetry is near 1, Vzz's sign and axis say little.", "The remaining notes are on the crystal's structure and ground state.", "The lowest calculated mixture of competing phases rests on the fitted energy of W, with which that metal's compounds are usually off by 0.1 eV for each of its atoms, and seldom by over 0.3. Alloys and other metal-rich compounds of W are left out in r²SCAN+U, and one of them might lower the mixture.", "The gap depends on the magnetic order: on the k-points of the final runs in r²SCAN+U, an order with opposed spins at +3.1 meV per Cr or W atom has a gap about 0.4 eV wider than the given order's.", "The electrons with a U may settle in several states, and this is the lowest that a search found in this cell."]}, "run_times": {"this_property": ["r²SCAN+U single point with electric field gradients (17 atoms, 6×6×6 k-mesh, spin-polarised): 17 s on 16 vCPUs (AMD EPYC).", "r²SCAN+U single point (17 atoms, 6×6×6 k-mesh, spin-polarised): 21 s on 16 vCPUs (AMD EPYC).", "Together these used 10 vCPU-minutes."]}}